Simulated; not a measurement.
{"formula": "NiF2", "space_group": "P4_2/mnm", "property": "relaxed structure and ground state", "method": {"name": "r²SCAN", "program": "ABINIT 10.8.3", "in_general": "The crystal is relaxed with density functional theory in ABINIT, a plane-wave PAW code, using r²SCAN, a meta-GGA functional, with spin. DFT starts from a learned potential's guess (PET-MAD or PET-OMat) where that lies near the starting structure, and from the starting structure too where the guess goes far. A few collinear magnetic orders are tried wherever a moment survives, and the relaxation keeps the starting symmetry unless such an order lowers it. All this is at 0 K, for perfectly ordered crystals, without zero-point energy, spin–orbit coupling, a Hubbard U or long-range dispersion forces. ABINIT's PAW files are the JTH set, which was made with PBE.", "caveats": ["With this program's PAW files, the formation energies of some oxides, nitrides and fluorides lay 0.04 to 0.07 eV per atom from another program's in tests."]}, "structure": {"cell": {"a": 4.65, "c": 3.069}, "sites": [["Ni", "2a", 0, 0, 0], ["F", "4f", 0.303, 0.303, 0]], "relaxed_in": "r²SCAN", "starting_structure": "a measured one from the Crystallography Open Database", "before_relaxation": {"space_group": "P4_2/mnm", "cell": {"a": 4.65, "c": 3.084}, "sites": [["Ni", "2a", 0, 0, 0], ["F", "4f", 0.3036, 0.3036, 0]]}}, "values": {"volume_Å3_per_atom": 11.06, "density_g_per_cm3": 4.84, "formation_energy_eV_per_atom": -2.259, "band_gap_eV": 2.96, "least_direct_gap_eV": 3.01, "magnetic_order": "antiferromagnetic", "net_spin_moment_μB_per_formula_unit": 0.0, "largest_atomic_spin_moment_μB": 1.71}, "measured": ["Measured at an unlisted temperature: a = 4.650 Å and c = 3.084 Å (Costa et al., Acta Crystallographica B, 1993; COD 2100985). The relaxed volume is 0.5% smaller. In the measured cell, the relaxed fractional coordinates put every atom within 0.01 Å of its measured place."], "notes_on_the_results": {"notes": ["Relaxed NiF₂: space group P4_2/mnm, 6 atoms in the primitive cell, 11.06 Å³ per atom, 4.84 g/cm³", "Neighbours: Ni has 6 F (2 at 1.99 and 4 at 2.01 Å) [NiF₆ octahedron, angles 80 to 100°]. F has 3 Ni (1 at 1.99 and 2 at 2.01 Å). The shortest Ni–Ni distance is 3.07 Å.", "Formation energy: −2.259 eV per atom, from ferromagnetic fcc Ni (space group Fm-3m) and F₂ molecules.", "Magnetism: antiferromagnetic, with no net moment. Spins are parallel out to 3.07 Å, and opposed in all of the Ni–Ni pairs at 3.63 Å and in none at 4.65 Å. The spins form alternating (100) layers, 2.3 Å apart. The moments within atomic spheres, whose radii are about 0.4 of each atom's shortest bond and so grow with it, are Ni ±1.71, F ±0.04 μB.", "This is the lowest state found from ten collinear starts. On the structure relaxed from parallel spins, rougher runs with fewer k-points give the states these energies in meV per Ni, by the share of Ni–Ni pairs that are opposed: this order (none at 3.08 Å, all at 3.63 Å and none at 4.64 Å), −32; half at 3.08 Å, 3/4 at 3.63 Å and none at 4.64 Å, −25; all at 3.08 Å, half at 3.63 Å and half at 4.64 Å, −19.8; all at 3.08 Å, half at 3.63 Å and none at 4.64 Å, −17.8; parallel, 0. With each relaxed and with the full k-points, this state lies 32 meV per Ni below parallel spins. The list leaves out further states, from −17.3 up.", "Band gap (r²SCAN): 2.96 eV, indirect, from Γ to M. The least direct gap is 3.01 eV, at M."]}, "run_times": {"this_calculation": ["ABINIT, r²SCAN single point, 14 runs: from 30 s (6 atoms, 72 k-points, light settings) to 7.2 min (24 atoms, 18 k-points, spin-polarised, light settings) on 16 vCPUs, summing to 43 min.", "The learned potential PET-OMat, finite-difference Hessian to precondition DFT's relaxation, 2 runs (6 atoms): 8 to 13 s each on 4 vCPUs.", "ABINIT, r²SCAN relaxation, 2 runs (6 atoms, spin-polarised, 2 steps): 3.1 min (72 k-points) and 15 min (300 k-points) on 16 vCPUs.", "ABINIT, r²SCAN single point with band energies (6 atoms, 300 k-points, bands at 189 k-points, spin-polarised): 5.2 min on 16 vCPUs (AMD EPYC).", "Together these used 18 vCPU-hours."]}}